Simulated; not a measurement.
{"formula": "Ca2BeP2", "space_group": "Cmc2_1", "property": "spin–orbit splittings at the band edges", "method": {"name": "r²SCAN with spin–orbit coupling", "program": "dft", "known_error": "In our tests on 11 semiconductors with no atom heavier than tellurium, r²SCAN's split-off energies were typically 5% under the measured ones (in Carrier and Wei, arXiv:cond-mat/0403409), while its gaps are usually too narrow, and its spin splittings have had only one test against measurement (Sakano et al., arXiv:1205.3005)."}, "notes": ["The bands, and so the gap, were made self-consistent with spin–orbit coupling, with no atom moved.", "Coordinates of k are in the reciprocal axes of the conventional cell."], "caution": "Some of these results are doubtful; see the notes after them.", "structure": {"cell": {"a": 3.86, "b": 16.126, "c": 6.817}, "sites": [["Ca", "4a", 0, 0.0236, 0], ["Ca", "4a", 0, 0.2079, 0.2976], ["Be", "4a", 0, 0.3783, 0.0874], ["P", "4a", 0, 0.1594, 0.7177], ["P", "4a", 0, 0.4236, 0.7934]], "relaxed_in": "r²SCAN", "starting_structure": "a calculated one, made by putting other elements into a structure from the Materials Project or the Crystallography Open Database and relaxing it with the learned potential PET-OMat"}, "values": {"r²SCAN_gap_without_the_coupling_eV": 0.12, "r²SCAN_gap_with_the_coupling_eV": 0.11, "valence_top_at": "Γ", "conduction_bottom_at": "near k = (0.52, 0.1, 0)", "valence_spin_splitting_meV": 0, "valence_spin_splitting_coefficient_α_eV_Å": 0.07, "conduction_spin_splitting_meV": 1}, "ground_state": {"method": "r²SCAN", "program": "dft", "energy_above_hull_meV_per_atom": 29, "magnetic_order": "none"}, "notes_on_the_results": {"notes": ["r²SCAN's gap with the coupling, 0.11 eV, is well under HSE06's with spin–orbit coupling, 0.44, which can make the spin splittings many times too large.", "Without the coupling, neither edge is a threefold level that lies clear of the other bands, so no split-off energy is given.", "Spins at the valence edge: the band's two branches lie within 1 meV of each other. Near Γ they part by 2αk, with a linear coefficient α of 0.07 eV Å along [1 0 0] and next to nothing across it. The spins keep mostly to one axis, along [0 1 0]. Their component along it makes up 100% of their squared length, with each direction of k weighted by its splitting squared. Rashba's pattern makes up 48% of the spins' squared length, with the same weights.", "Spins at the conduction edge: the band's two branches lie 1.5 meV apart. The edge lies 0.158 Å⁻¹ from the zone-boundary point k = (0.5, 0.5, 0), where time reversal makes them meet, and 5.3 meV lower than the band there. That is more than the splitting, so the edge has been moved by something else, and no linear coefficient describes it.", "The remaining notes are on the crystal's structure and ground state.", "The crystal lies 29 meV per atom above another structure of this formula, one from our own calculations in space group Ibam.", "In r²SCAN, a gap as narrow as this crystal's is often half the real one, or less."]}, "run_times": {"this_property": ["r²SCAN+SOC single point with band energies (10 atoms, 80 k-points, with a search for the band edges over many further k-points): 35 s on 16 vCPUs (Intel Xeon)."]}}